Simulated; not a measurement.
{"formula": "Li", "space_group": "Im-3m", "property": "sound speeds, the Debye temperature, and rough estimates of the thermal conductivity", "method": {"name": "Christoffel's equation for sound, starting from the crystal as relaxed in vdW-DF2", "program": "VASP 6.6.1", "run_in": "vdW-DF2", "by_quantity": ["Debye temperature, longitudinal speed of sound, transverse speed of sound: vdW-DF2, from the elastic constants"], "in_general": "The elastic constants, from strained cells in the ground state's own method, give the speeds and the Debye temperature. Cahill's model gives the conductivity of a glass, and Slack's formula a rough one for the crystal, with no scattering calculated and the anharmonicity guessed from Poisson's ratio. In our test on 51 measured crystals, with r²SCAN's elastic constants, Slack's was typically off by a factor of 2.6, either way. The ground state's own program gives the stresses. Our own scripts fit the elastic constants to them, and apply the published formulas."}, "structure": {"cell": {"a": 3.393}, "sites": [["Li", "2a", 0, 0, 0]], "relaxed_in": "vdW-DF2", "starting_structure": "a measured one from the Crystallography Open Database"}, "values": {"longitudinal_sound_speed_of_a_polycrystal_in_km/s": 5.87, "shear_sound_speed_of_a_polycrystal_in_km/s": 2.7, "Debye_mean_of_the_sound_speeds_in_km/s": 2.63, "highest_sound_speed_in_any_direction_in_km/s": 7.11, "lowest_sound_speed_in_any_direction_in_km/s": 1.05, "acoustic_impedance_of_a_polycrystal_in_MRayl": 3.5, "Debye_temperature_from_the_elastic_constants_in_K": 290, "least_lattice_thermal_conductivity_at_300_K_by_Cahill's_model_in_W/(m_K)": 0.77, "lattice_thermal_conductivity_at_300_K_by_Slack's_formula_in_W/(m_K)": null}, "notes_on_the_results": {"notes": ["Sound, from the elastic constants by VASP's vdW-DF2: in a polycrystal 5.87 km/s lengthwise and 2.70 in shear, from a bulk modulus of 14.6 GPa, a shear modulus of 4.3 GPa and a density of 0.59 g/cm³. Its acoustic impedance is 3.5 MRayl.", "The three waves' speeds in km/s are 5.12, 4.40 and 4.40 along a. Over all directions they range from 1.05 to 7.11.", "Debye temperature: 290 K, from a mean speed of 2.63 km/s, which is over the single crystal's directions and weights the slowest waves most.", "Cahill's model gives 0.77 W/(m K) at 300 K for the conductivity that its lattice would have as a glass, which is roughly the least that it could have.", "In vdW-DF2 it is a metal, whose electrons carry and scatter heat, so Slack's estimate is left out."]}, "run_times": {"this_calculation": ["The learned potential PET-OMat, finite-difference Hessian to precondition DFT's relaxation, 2 runs (1 atom): 1 s each on 4 vCPUs (AMD EPYC).", "VASP, vdW-DF2 relaxation in a fixed cell for the elastic constants, 2 runs (1 atom, 28×28×28 k-mesh, 1 step): 2.7 to 2.8 min each on 4 vCPUs (Intel Xeon).", "Together these used 22 vCPU-minutes."]}}